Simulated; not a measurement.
{"formula": "Na4AgCu3F12", "space_group": "Im-3", "property": "electric field gradients and quadrupole couplings", "method": {"name": "r²SCAN+U (U = 3 eV on Cu)", "program": "dft", "known_error": "In our tests on 74 crystals, none a known magnet or with a U, 83 quadrupole couplings lay typically 10% from the measured ones, but small ones can be far off, and in four salts with nearly degenerate d orbitals Fe's Mössbauer splittings were mostly 1.6 to 3 times too large."}, "notes": ["The gradients are for atoms at rest. Vzz is the tensor's principal value of largest size. A coupling is the size of eQVzz/h, for the isotope's tabulated quadrupole moment Q (Stone, IAEA, INDC(NDS)-0833, 2021).", "The gradients are those of the magnetic state, whose order, uneven filling of the orbitals or slight distortion can give a site a gradient or an asymmetry that the structure's symmetry forbids. Where it makes a site's atoms differ, the largest is given. An NQR line leaves out the hyperfine field of that order, which would split it.", "The remaining notes are on the crystal's structure and ground state.", "r²SCAN+U can choose the wrong magnetic order, or give one to a crystal that really has none."], "caution": "Some of these results are doubtful; see the notes after them.", "values": {"sites": {"Na": {"Vzz_1e21_V_per_m2": 0.51, "asymmetry": 0.0, "isotope": "23Na", "quadrupole_coupling_size_MHz": 1.28, "highest_NQR_line_MHz": 0.638}, "Ag": {"Vzz_1e21_V_per_m2": 0.0}, "Cu": {"Vzz_1e21_V_per_m2": -16.1, "asymmetry": 0.12, "Vzz_axis": "along ⟨100⟩", "isotope": "63Cu", "quadrupole_coupling_size_MHz": 85.6, "highest_NQR_line_MHz": 42.9}, "F": {"Vzz_1e21_V_per_m2": 12.3, "asymmetry": 0.03}}}, "structure": {"cell": {"a": 7.958}, "sites": [["Na", "8c", 0.25, 0.25, 0.25], ["Ag", "2a", 0, 0, 0], ["Cu", "6b", 0, 0.5, 0.5], ["F", "24g", 0, 0.1586, 0.3306]], "relaxed_in": "r²SCAN+U (U = 3 eV on Cu)", "starting_structure": "a calculated one from the Alexandria database"}, "ground_state": {"method": "r²SCAN+U", "program": "dft", "energy_above_hull_meV_per_atom": 100, "magnetic_order": "ferromagnetic", "kind_of_order_is_decided_in_this_method": false}, "notes_on_the_results": {"notes": ["Among the atoms of Cu, Vzz lies along 3 different directions.", "By Löwdin's projections, Cu's d orbitals hold 9.12 electrons, and dxy + dx²−y² − (dxz + dyz)/2 − dz² is −0.78, with z along the axis of Vzz. These counts move charge from anions to cations, so they compare only between sites with like neighbours, and to about 0.03 electron. A positive imbalance makes Vzz more positive, but uneven p orbitals, which aren't counted, often outweigh it.", "At Na and F, a coarser mesh of k-points may change the gradient by up to a quarter, or by 0.04 × 10²¹ V/m² where it is small.", "The remaining notes are on the crystal's structure and ground state.", "The magnetic order is undecided, since the lowest states are too close to rank with confidence.", "The electrons with a U may settle in several states, and this is the lowest that a search found in this cell.", "The ground state's Fermi level lies less than 0.1 eV above a gap of about 0.6 eV, with 2 electrons between them for every 20 atoms, and less than 0.1 eV below a gap of about 2.7 eV, with 1 hole between them for every 20 atoms. A functional without exact exchange, or a high symmetry, can spread out a carrier that the real crystal traps.", "The crystal comes out as a metal with its U, which suits insulators: a U favours moments, and an order of charges or orbitals that would open a gap can be missed."]}, "run_times": {"this_property": ["r²SCAN+U single point with electric field gradients, 2 runs (20 atoms, spin-polarised): 23 s (7×7×7 k-mesh) and 52 s (9×9×9 k-mesh) on 16 vCPUs (Intel Xeon).", "r²SCAN+U single point (20 atoms, 8×8×8 k-mesh, spin-polarised): 37 s on 16 vCPUs (Intel Xeon).", "Together these used 30 vCPU-minutes."]}}